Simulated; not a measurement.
{"formula": "SrAlSiN3", "space_group": "P2_1", "property": "Seebeck coefficient against doping and temperature", "of": {"carriers": "holes"}, "method": {"name": "Boltzmann equation at a constant relaxation time, on HSE06's bands with spin–orbit coupling, as our own script fitted them to its levels and r²SCAN's", "program": "The DFT code and BoltzTraP2 26.3.1", "known_error": "In our only tests with gaps over 1 eV in r²SCAN, on three oxides and TiCoSb, whose gaps reach 2.2 eV, it fell short of all 14 measured coefficients, typically by a third."}, "notes": ["BoltzTraP2 interpolated the bands from 455 k-points that symmetry leaves distinct, and misses further points near the edges by about 1 meV.", "Each mass is that of one parabolic band with as many holes and the same conductivity or Seebeck coefficient.", "The values without an axis are for grains of all orientations side by side. In so low a symmetry the axes are the conductivity's principal ones, which are found anew at each doping and temperature.", "While one sign of carrier conducts, the coefficient depends on how the relaxation time changes with energy, and not on its length. The second set of values has scattering in proportion to the density of states, which in doped crystals missed measurements by more, nearly always falling short, and sometimes had the wrong sign.", "The highest power factor is sought among the dopings of 10¹⁷ to 10²¹ per cm³ that give the coefficient the carriers' own sign, and leave the Fermi level within 0.5 eV of the gap.", "Doping only moves the Fermi level in the static crystal's bands, which is crude at 10²¹ per cm³. Phonon drag and polarons are left out, and whether the crystal can be so doped or so heated isn't calculated.", "The remaining notes are on the crystal's structure and ground state.", "The gap in r²SCAN is typically 20 to 30% too narrow, by our tests."], "values": {"net_doping_per_cm3": [1e+18, 1e+19, 1e+20, 1e+21], "seebeck_coefficient_microvolt_per_K": {"300 K": [522, 325, 143, 45], "600 K": [613, 416, 225, 84], "900 K": [672, 475, 281, 118]}, "seebeck_coefficient_with_scattering_by_density_of_states_microvolt_per_K": {"300 K": [474, 279, 105, 8], "600 K": [558, 360, 169, 24], "900 K": [606, 408, 214, 47]}, "seebeck_coefficient_by_axis_microvolt_per_K": {"best conducting": {"300 K": [520, 324, 142, 41], "600 K": [611, 413, 222, 76], "900 K": [665, 467, 273, 103]}, "second": {"300 K": [519, 323, 139, 35], "600 K": [604, 407, 215, 72], "900 K": [660, 462, 268, 172]}, "third": {"300 K": [537, 341, 158, 72], "600 K": [645, 448, 258, 130], "900 K": [725, 528, 334, 108]}}, "conductivity_over_relaxation_time_1e18_per_ohm_m_s": {"300 K": [0.03, 0.3, 2.9, 23], "600 K": [0.028, 0.27, 2.7, 22], "900 K": [0.025, 0.25, 2.4, 20]}, "conductivity_over_relaxation_time_by_axis_1e18_per_ohm_m_s": {"best conducting": {"300 K": [0.061, 0.61, 5.9, 46], "600 K": [0.056, 0.55, 5.4, 42], "900 K": [0.049, 0.49, 4.7, 37]}, "second": {"300 K": [0.02, 0.2, 1.9, 13], "600 K": [0.018, 0.17, 1.7, 12], "900 K": [0.015, 0.15, 1.4, 12]}, "third": {"300 K": [0.0087, 0.087, 0.92, 11], "600 K": [0.0095, 0.095, 0.97, 12], "900 K": [0.01, 0.1, 1.1, 11]}}, "fermi_level_below_the_valence_band_top_eV": {"300 K": [-0.09, -0.03, 0.05, 0.25], "600 K": [-0.24, -0.12, 0.01, 0.23], "900 K": [-0.42, -0.24, -0.05, 0.21]}, "conductivity_mass_in_electron_masses": {"300 K": [0.95, 0.95, 0.97, 1.2], "600 K": [1.0, 1.0, 1.1, 1.3], "900 K": [1.1, 1.1, 1.2, 1.4]}, "seebeck_mass_in_electron_masses": {"300 K": [1.2, 1.2, 1.2, 1.5], "600 K": [1.3, 1.3, 1.3, 1.5], "900 K": [1.3, 1.3, 1.4, 1.5]}, "highest_power_factor_over_relaxation_time_1e10_W_per_m_K2_s": {"300 K": 5.9, "600 K": 16, "900 K": 28}, "doping_at_that_power_factor_per_cm3": {"300 K": 1e+20, "600 K": 4e+20, "900 K": 7e+20}, "seebeck_coefficient_at_that_power_factor_microvolt_per_K": {"300 K": 138, "600 K": 125, "900 K": 143}, "gap_of_these_bands_eV": 4.61}, "structure": {"cell": {"a": 5.692, "b": 5.16, "c": 5.725, "beta": 119.35}, "sites": [["Sr", "2a", 0.1835, 0, 0.1891], ["Al", "2a", 0.4737, 0.982, 0.8266], ["Si", "2a", 0.1708, 0.4875, 0.5277], ["N", "2a", 0.1386, 0.1572, 0.6033], ["N", "2a", 0.2831, 0.5005, 0.2996], ["N", "2a", 0.3825, 0.6331, 0.8354]], "relaxed_in": "r²SCAN", "starting_structure": "a calculated one from the Materials Project"}, "ground_state": {"method": "r²SCAN", "program": "dft", "energy_above_hull_meV_per_atom": 6, "magnetic_order": "none"}, "notes_on_the_results": {"notes": ["The bands are r²SCAN's, corrected by a fit to HSE06's own levels at 64 k-points. Near the edges the fit misses a point that is left out of it by about 2 meV, on average.", "The bands have a gap of 4.61 eV, against a gap of 3.87 eV in r²SCAN with spin–orbit coupling.", "Within 0.3 eV of their top, the valence bands have maxima at Γ (one valley)."]}, "run_times": {"this_property": ["r²SCAN+SOC single point with band energies, 7 runs (12 atoms, 64 k-points): from 9 s (bands at 16 k-points) to 33 s (bands at 145 k-points) on 16 vCPUs (AMD EPYC), summing to 2.2 min.", "Gaussian-process model of a hybrid's correction to the bands, 3 runs: 3 to 4 s each on 4 vCPUs (Intel Xeon), summing to 11 s.", "HSE06+SOC single point with band energies, 2 runs (12 atoms, 36 k-points, light settings): 68 s (bands at 20 k-points) and 1.8 min (bands at 28 k-points) on 16 vCPUs (AMD EPYC).", "BoltzTraP2, band interpolation and Boltzmann transport (12 atoms, 16 bands, 455 irreducible k-points): 9 s on 4 vCPUs (Intel Xeon).", "BoltzTraP2, band interpolation and search for valleys (12 atoms, 16 bands, 455 irreducible k-points): 4 s on 4 vCPUs (Intel Xeon).", "Together these used 84 vCPU-minutes."]}}